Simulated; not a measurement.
{"formula": "MgGa2SnN4", "space_group": "I-42m", "property": "band gap", "method": {"name": "HSE06, without phonons or spin–orbit coupling, but for the values that name the coupling", "program": "dft", "known_error": "In our tests on 150 semiconductors to which it gave 1 to 4 eV, HSE06 missed the measured gap by 0.3 eV on average, and was up to about 1 eV too narrow in ionic ones."}, "notes": ["The change that spin–orbit coupling makes to the gap is from HSE06 made self-consistent with it."], "structure": {"cell": {"a": 4.643, "c": 9.332}, "sites": [["Mg", "2a", 0, 0, 0], ["Ga", "4d", 0, 0.5, 0.25], ["Sn", "2b", 0, 0, 0.5], ["N", "8i", 0.2499, 0.2499, 0.1336]], "relaxed_in": "r²SCAN", "starting_structure": "a calculated one from the Alexandria database"}, "values": {"band_gap_eV": 2.4, "gap_type": "direct", "valence_top_at": "Γ", "conduction_bottom_at": "Γ", "least_direct_gap_eV": 2.4, "band_gap_with_spin_orbit_eV": 2.4, "least_direct_gap_with_spin_orbit_eV": 2.4}, "ground_state": {"method": "r²SCAN", "program": "dft", "energy_above_hull_meV_per_atom": 44, "band_gap_eV": 1.65, "band_gap_with_spin_orbit_eV": 1.65, "magnetic_order": "none"}, "run_times": {"this_property": ["HSE06 single point, 2 runs (8 atoms): 6 s (32 k-points) and 15 s (5×5×5 k-mesh) on 16 vCPUs (Intel Xeon).", "HSE06+SOC single point (8 atoms, 32 k-points): 36 s on 16 vCPUs (AMD EPYC).", "Together these used 15 vCPU-minutes."]}}